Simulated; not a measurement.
{"formula": "RbTlCo2Br6", "space_group": "C2/c", "property": "Bader charges", "method": {"name": "r²SCAN+U+rVV10 (U = 2.3 eV on Co), with Bader's analysis of the density", "program": "our DFT code", "known_error": "In our tests on over 100 crystals, our DFT code's and VASP's mean charges of an element differed by 0.01 e in the median, and by about 0.3 e at most, in perchlorates, where our DFT code's match a calculation with all the electrons."}, "notes": ["A Bader charge is not an oxidation state: in a salt it's usually smaller, and in an alloy it also counts how the atoms share the space.", "Our own script averages the atoms' charges, and gives any maximum of the density on a bond between two like atoms of a non-metal or metalloid to those atoms.", "The values leave out spin–orbit coupling.", "The remaining notes are on the crystal's structure and ground state.", "In our tests on five chlorides and bromides, the gap in r²SCAN with a U was up to 1.5 eV too narrow.", "r²SCAN+U+rVV10 can choose the wrong magnetic order, or give one to a crystal that really has none."], "caution": "The crystal's structure or ground state is in some doubt; see the notes after the results.", "values": {"mean_charges_e": {"Rb": 0.87, "Tl": 0.67, "Co": 1.09, "Br": -0.62}, "mean_basin_volumes_Å3": {"Rb": 30.2, "Tl": 32.6, "Co": 14.2, "Br": 39.3}}, "structure": {"cell": {"a": 14.764, "b": 12.387, "c": 7.575, "beta": 109.05}, "sites": [["Rb", "4e", 0, 0.1987, 0.25], ["Tl", "4e", 0, 0.6422, 0.25], ["Co", "8f", 0.2161, 0.0806, 0.7408], ["Br", "8f", 0.1142, 0.4341, 0.1705], ["Br", "8f", 0.1328, 0.0361, -0.0304], ["Br", "8f", 0.1813, 0.2647, 0.6631]], "relaxed_in": "r²SCAN+U+rVV10 (U = 2.3 eV on Co)", "starting_structure": "a calculated one from the Alexandria database"}, "ground_state": {"method": "r²SCAN+U+rVV10", "program": "our DFT code", "energy_above_hull_meV_per_atom": 56, "magnetic_order": "antiferromagnetic"}, "notes_on_the_results": {"notes": ["The remaining notes are on the crystal's structure and ground state.", "The crystal's relaxation moved far from the starting structure."]}, "run_times": {"this_property": ["Our DFT code, r²SCAN+U+rVV10 single point with Bader charges (40 atoms, 40 k-points, spin-polarised): 2.5 min on 16 vCPUs (Intel Xeon)."]}}